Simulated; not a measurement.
{"formula": "SrAs", "space_group": "P-62m", "property": "point defect", "of": {"defect": "As vacancy", "site": ["As", "4h", "1/3", "2/3", 0.2076]}, "method": {"name": "DD-RSH-CAM supercell at one k-point, with the atoms held where r²SCAN+rVV10 left them after a search in PBEsol, and corrected for its size", "program": "VASP 6.6.1, with our DFT code for the band gap and the permittivities, and pydefect 0.10.1 for the correction", "known_error": "This sort of defect wasn't checked systematically, but donors' levels deeper than 0.1 eV were 0.4 eV from measured ones on average, and anion vacancies' 0.2 eV."}, "caution": "Some of these results are doubtful; see the notes after them.", "structure": {"cell": {"a": 8.268, "c": 6.188}, "sites": [["Sr", "3f", 0.3116, 0, 0], ["Sr", "3g", 0.646, 0, 0.5], ["As", "2e", 0, 0, 0.298], ["As", "4h", "1/3", "2/3", 0.2076]], "relaxed_in": "r²SCAN+rVV10", "starting_structure": "a calculated one from the Materials Project"}, "values": {"host_band_gap_eV": 0.86, "stable_charges": [1, 0], "further_charges_may_be_stable": true, "transition_levels": [{"charges": "+1/0", "above_valence_band_eV": null, "below_conduction_band_eV": null}]}, "ground_state": {"method": "r²SCAN+rVV10", "program": "our DFT code", "energy_above_hull_meV_per_atom": 0, "magnetic_order": "none"}, "notes_on_the_results": {"notes": ["Charges from +3 to −1 were calculated, in a supercell of 48 atoms whose images lie 10.3 Å apart. There, at one mean-value k-point, away from Γ, VASP relaxed eight defect structures with PBEsol, and then, with r²SCAN+rVV10, the best at each charge that the defect held. A relaxation stops, often at its first step in the second functional, once it is predicted to gain under 4 meV more in the first or 8 meV in the second, and that gain is counted. One that runs out of steps may have up to 50 meV left. The size correction (after Kumagai and Oba) uses a static permittivity of 9.4 to 15.6 by axis. Of two sites it is on the one that is lowest at a charge of +1, by 0.06 eV in PBEsol. Its other charges were started only there, and on another site its levels may differ.", "VASP then ran DD-RSH-CAM on two of the defect's structures and on the perfect cell, with the atoms held. Those are the states that were stable in r²SCAN or might become so, and the hybrid hasn't tested any other charge. The valence-band top is the perfect cell's highest level, moved by r²SCAN's step from its k-point to the true top, and the gap of 0.9 eV is DD-RSH-CAM's by our DFT code. DD-RSH-CAM's share of exact exchange falls from 100% at short range to 14% at long range, which is the inverse of the crystal's electronic permittivity, and is half way between at 0.4 Å.", "As the Fermi level rises through the gap, the defect's charge goes from +1 to 0. (+1/0) isn't settled: at a charge of 0, not every starting structure settled in the search for a distortion that traps its electron. It isn't known whether the defect can turn negative.", "Counting from the valence-band top, the study from r²SCAN+rVV10's energies, in HSE06's gap of 0.7 eV, has (+1/0) not settled.", "At a charge of +1, its nearest As (at first 2.57 Å away) moves by under 0.05 Å on average, and its 3 nearest Sr (at first 3.13 Å away) move about 0.05 Å outwards.", "In DD-RSH-CAM some of the charge is in a band at a charge of 0, so that state is left out.", "These further numbers aren't settled. A state at a charge of 0 isn't counted, since some of the charge is in a band. If it is counted, then by DD-RSH-CAM's own states, at +1 and 0, (+1/0) lies 0.19 eV inside the conduction band. The energy of so spread an electron depends on the cell. At its one k-point, the perfect crystal's lowest empty level lies 0.54 eV above the conduction-band bottom, and the electron gains up to 0.22 eV by exchange with itself.", "The remaining notes are on the crystal's structure and ground state.", "In r²SCAN+rVV10, a gap as narrow as this crystal's is often half the real one, or less."]}, "run_times": {"this_property": ["Our DFT code, r²SCAN DFPT permittivity and Born charges with their ground state (12 atoms, 80 k-points, 252-point k-mesh for the density and further k-points of its own for the field's response): 86 s on 16 vCPUs (AMD EPYC).", "Our DFT code, RPA@r²SCAN dielectric matrix at one q-point with its ground state (12 atoms, 2 k-points, 1,528 empty bands, 150 eV screening cutoff): 41 s on 16 vCPUs (AMD EPYC).", "Our DFT code, DD-RSH-CAM single point (12 atoms, 80 k-points): 1.7 min on 16 vCPUs (AMD EPYC).", "Our DFT code, DD-RSH-CAM's screened stand-in single point with band energies (12 atoms, 80 k-points, bands at 1 k-point): 2.2 min on 16 vCPUs (AMD EPYC).", "Our DFT code, r²SCAN single point, 2 runs (12 atoms): 14 s (36 k-points) and 22 s (150 k-points) on 4 vCPUs (AMD EPYC).", "Our DFT code, r²SCAN single point with band energies (12 atoms, 80 k-points, bands at 64 k-points): 15 s on 16 vCPUs (AMD EPYC).", "Our DFT code, r²SCAN single point with band energies, 3 runs (12 atoms, 80 k-points): from 16 s (bands at 6 k-points) to 21 s (bands at 12 k-points) on 4 vCPUs (AMD EPYC), summing to 54 s.", "Our DFT code, HSE06 single point with band energies (12 atoms, 80 k-points, bands at 1 k-point): 72 s on 16 vCPUs (AMD EPYC).", "Our DFT code, r²SCAN DFPT Γ-point phonons, permittivity and Born charges with their ground state (12 atoms, 80 k-points, 252-point k-mesh for the density and further k-points of its own for the field's response): 2.8 min on 16 vCPUs (AMD EPYC).", "pydefect, finite-size charge corrections, 17 runs: 2 to 3 s each on 4 vCPUs, summing to 41 s.", "Its runs, timed or not, include those on the perfect crystal, and the semilocal search for the defect's structures."]}}